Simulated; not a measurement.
{"material": "ScGa₂ on c-BN(110)", "family": "contacts to nitride semiconductors", "design": {"semiconductor": "c-BN", "face": "(110)", "contact": "ScGa2"}, "name": "ScGa₂ on c-BN(110)", "semiconductor": "c-BN", "semiconductor_face": "(110)", "contact": "ScGa2", "contact_structure": "relaxed from COD 1523235", "contact_space_group": "Imma", "spin": "none, so any magnetic order is left out", "terminating_element": null, "segregated_element": null, "method": "Periodic cells of alternating semiconductor and contact, each with two interfaces and its own orientation of the contact, which takes the strain. The learned potential PET-MAD chose each cell's endings and arrangement. Our DFT code then relaxed all but the semiconductor's middle in r²SCAN (PAW, 480 eV). A barrier joins r²SCAN's Fermi level to the bulk's HSE06 band edges through the electrostatic potential in that middle, with spin–orbit coupling in the valence edge. It and the interface energy are means of the cell's two interfaces. The interface energy is against the bulk semiconductor and the strained contact, whose strain energy is the learned potential's, at the chemical potentials given, which are in the middle of any range that is left free, and against the pure element for any added atoms. That with no reservoir has each cell at the potentials that favour it least, of those that the two crystals allow. A relaxation has settled once its forces are under 0.12 eV/Å and the next step promises under 0.03 eV, or once they are under 0.35 eV/Å and two steps have gained under 0.03 eV.", "check_against_measurements": {"summary": "This method failed its comparison with measurements on such contacts. Against published electron barriers of 13 contacts on GaN and AlN, it was 1.16 eV off (root mean square), though studies of n-type and p-type layers differ by more than that among themselves. Within one study, the difference between two contacts was 1.00 eV off, which is worse than the 0.42 eV of predicting none. AlGaN₂, BN, most compounds and interface energies are unchecked. That comparison came before the search was made to favour stoichiometric faces, and a rerun of most of its cases was still worse than predicting none. The calculated gaps of GaN and AlN are 3.15 and 5.61 eV, against a measured 3.43 (Liu et al., MRS Proceedings) and 6.02 (Physical Review B 82, 075208, 2010). So these values are this method's, and aren't known to be a real contact's.", "properties": {}}, "notes": ["with one cell, the barrier is that of the arrangement found, and another search could give a different one", "every interface is clean and at 0 K; the search lets the outer 3 to 4 Å of each crystal mix, which for a reactive metal can take up most or all of the contact, as that may be only 11 Å thick", "the search is short and can miss the lowest arrangement, and the barriers have no image lowering or band bending", "the k-mesh is shifted to leave out the zone's centre, so states at a band's very edge aren't sampled; a negative barrier means that the Fermi level lies in the band, and its size is rough", "VASP supplied the band edges' small steps from the k-mesh to the true extrema, and the spin–orbit shift", "in choosing the cells, any more or less N than a stoichiometric face has was priced at whichever end of the semiconductor's range of chemical potentials favours it least"], "electron_barrier_eV": 2.9, "hole_barrier_eV": 2.89, "hse06_band_gap_eV": 5.78, "interface_energy_J_per_m2": 2.5, "interface_energy_with_no_reservoir_J_per_m2": 3.58, "values_are": "means over the cells", "cells_without_a_result": 0, "barrier_standard_error_eV": 0.27, "barrier_standard_error_is": "from the 0.27 eV by which such a contact's cells usually scatter", "chemical_potentials_against_the_elements_eV": {"B": -1.32, "N": -1.32, "Sc": -0.96, "Ga": -0.48}, "cells": [{"contact_face": "(101)", "contact_strains_percent": [-0.2, -5.1], "area_angstrom2": 55.4, "formula": "B82Ga24N84Sc17", "electron_barrier_eV": 2.9, "hole_barrier_eV": 2.89, "interface_energy_J_per_m2": 2.5, "rough_electron_barriers_at_the_semiconductors_upper_and_lower_faces_from_the_field_in_its_middle_eV": [2.64, 3.15], "k_mesh": [4, 4, 1], "largest_force_eV_per_angstrom": 0.22, "relaxation_settled": true, "thickest_mixed_layer_angstrom": 0.3, "contact_atoms": 41, "contact_atoms_over_3.6_angstrom_from_the_semiconductors": 24, "structure_from_the_learned_potential": {"lattice_angstrom": [[5.11, 3.613, 0.0], [-5.11, 7.227, 0.0], [-2.009, 3.964, 31.63]], "species": ["Ga", "Ga", "Ga", "Ga", "Ga", "Ga", "Ga", "Ga", "Sc", "Sc", "Sc", "N", "Sc", "Sc", "N", "N", "N", "N", "N", "B", "B", "B", "B", "B", "N", "B", "N", "B", "N", "N", "N", "B", "B", "B", "B", "N", "B", "N", "N", "B", "N", "N", "B", "B", "N", "B", "N", "B", "N", "N", "B", "B", "N", "N", "B", "N", "N", "B", "B", "B", "N", "N", "N", "N", "N", "N", "B", "B", "B", "B", "B", "B", "N", "N", "N", "N", "N", "N", "B", "B", "B", "B", "B", "B", "N", "N", "N", "N", "N", "N", "B", "B", "B", "B", "B", "B", "N", "N", "N", "N", "N", "N", "B", "B", "B", "B", "B", "B", "N", "N", "N", "N", "N", "N", "B", "B", "B", "B", "B", "B", "N", "N", "N", "N", "N", "N", "B", "B", "B", "B", "B", "B", "B", "B", "B", "B", "N", "N", "N", "N", "N", "B", "N", "B", "B", "N", "B", "B", "B", "N", "N", "N", "B", "N", "N", "B", "B", "B", "B", "B", "N", "N", "N", "N", "N", "B", "N", "B", "B", "B", "B", "B", "B", "N", "N", "N", "N", "N", "N", "Sc", "Sc", "Sc", "Sc", "Ga", "Ga", "Ga", "Ga", "Ga", "Ga", "Ga", "Ga", "Sc", "Sc", "Sc", "Sc", "Ga", "Ga", "Ga", "Ga", "Ga", "Ga", "Ga", "Ga", "Sc", "Sc", "Sc", "Sc"], "cartesian_positions_angstrom": [[-1.508, 2.728, -12.831], [-3.662, 6.547, -12.738], [1.422, 4.836, -12.792], [-1.57, 8.022, -12.643], [2.344, 2.755, -11.577], [0.174, 1.198, -11.47], [-2.81, 4.401, -11.486], [0.13, 6.531, -11.401], [-0.175, 3.957, -10.513], [-0.084, 9.161, -10.309], [2.802, 5.14, -10.19], [-4.166, 7.126, -9.427], [-2.253, 6.176, -9.264], [1.895, 1.674, -9.178], [-1.158, 8.176, -8.518], [1.333, 4.457, -8.346], [1.354, 8.083, -8.331], [-1.242, 4.436, -8.318], [3.858, 4.517, -8.263], [0.044, 3.618, -8.182], [0.043, 7.444, -8.144], [0.201, 0.284, -8.148], [-2.515, 3.744, -8.077], [2.62, 3.774, -8.078], [2.542, 2.622, -7.12], [-1.237, 9.024, -7.113], [0.014, 6.324, -7.087], [1.27, 5.423, -7.04], [2.551, 6.298, -7.028], [0.052, 9.959, -7.032], [-2.535, 6.261, -7.011], [-1.28, 1.807, -6.993], [1.128, 1.686, -6.995], [-1.272, 5.44, -6.979], [-3.792, 5.455, -6.974], [-0.024, 2.704, -6.962], [-2.54, 7.219, -5.784], [-1.257, 8.136, -5.794], [1.275, 4.51, -5.765], [0.01, 7.242, -5.727], [3.822, 4.494, -5.736], [1.285, 8.117, -5.734], [0.005, 10.815, -5.712], [2.544, 3.613, -5.712], [-1.264, 4.512, -5.734], [-0.003, 3.606, -5.7], [-3.839, 8.108, -5.712], [-2.551, 3.623, -5.693], [2.552, 2.705, -4.485], [-0.0, 6.318, -4.484], [-1.276, 9.03, -4.471], [1.278, 5.417, -4.46], [-2.545, 6.328, -4.474], [2.552, 6.315, -4.465], [1.276, 1.802, -4.449], [-0.006, 2.699, -4.456], [-0.004, 9.924, -4.459], [-1.28, 5.423, -4.449], [-3.824, 5.428, -4.454], [-1.281, 1.799, -4.45], [1.278, 8.13, -3.194], [1.278, 0.903, -3.194], [3.832, 4.517, -3.194], [-1.278, 4.517, -3.194], [-1.278, 8.13, -3.194], [1.278, 4.517, -3.194], [-2.555, 7.227, -3.194], [2.555, 3.613, -3.194], [0.0, 3.613, -3.194], [0.0, 7.227, -3.194], [-5.11, 7.227, -3.194], [-2.555, 3.613, -3.194], [-2.555, 6.323, -1.916], [2.555, 2.71, -1.916], [0.0, 2.71, -1.916], [0.0, 6.323, -1.916], [0.0, 9.936, -1.916], [2.555, 6.323, -1.916], [-1.278, 9.033, -1.916], [-1.278, 1.807, -1.916], [1.278, 5.42, -1.916], [-3.832, 5.42, -1.916], [1.278, 1.807, -1.916], [-1.278, 5.42, -1.916], [-1.278, 8.13, -0.639], [3.832, 4.517, -0.639], [1.278, 4.517, -0.639], [1.278, 8.13, -0.639], [1.278, 0.903, -0.639], [-1.278, 4.517, -0.639], [-5.11, 7.227, -0.639], [0.0, 3.613, -0.639], [-2.555, 3.613, -0.639], [-2.555, 7.227, -0.639], [2.555, 3.613, -0.639], [0.0, 7.227, -0.639], [0.0, 9.936, 0.639], [0.0, 2.71, 0.639], [2.555, 6.323, 0.639], [-2.555, 6.323, 0.639], [2.555, 2.71, 0.639], [0.0, 6.323, 0.639], [1.278, 1.807, 0.639], [1.278, 5.42, 0.639], [-1.278, 5.42, 0.639], [-1.278, 9.033, 0.639], [-1.278, 1.807, 0.639], [-3.832, 5.42, 0.639], [1.278, 0.903, 1.916], [1.278, 4.517, 1.916], [-1.278, 4.517, 1.916], [-1.278, 8.13, 1.916], [3.832, 4.517, 1.916], [1.278, 8.13, 1.916], [2.555, 3.613, 1.916], [-2.555, 3.613, 1.916], [0.0, 7.227, 1.916], [-5.11, 7.227, 1.916], [0.0, 3.613, 1.916], [-2.555, 7.227, 1.916], [2.555, 2.71, 3.194], [2.555, 6.323, 3.194], [0.0, 6.323, 3.194], [0.0, 9.936, 3.194], [0.0, 2.71, 3.194], [-2.555, 6.323, 3.194], [-1.278, 1.807, 3.194], [-1.278, 5.42, 3.194], [-3.832, 5.42, 3.194], [1.278, 1.807, 3.194], [1.278, 5.42, 3.194], [-1.278, 9.033, 3.194], [-2.563, 3.622, 4.446], [-0.001, 3.612, 4.446], [0.004, 7.236, 4.455], [2.551, 3.608, 4.458], [-1.277, 4.511, 4.464], [3.836, 4.5, 4.463], [1.276, 8.137, 4.467], [1.272, 4.51, 4.464], [-3.832, 8.111, 4.472], [0.004, -0.019, 4.469], [-1.282, 8.125, 4.48], [-2.552, 7.214, 4.474], [-1.286, 1.794, 5.698], [2.557, 6.308, 5.716], [-1.277, 5.422, 5.7], [1.27, 5.426, 5.696], [1.281, 1.777, 5.71], [-0.009, 6.32, 5.742], [0.003, 2.691, 5.746], [2.548, 2.69, 5.756], [-1.272, 9.027, 5.733], [-0.008, 9.926, 5.774], [-2.547, 6.309, 5.784], [-3.833, 5.402, 5.777], [-2.575, 3.624, 6.97], [0.003, 3.621, 6.984], [2.533, 3.608, 7.007], [0.033, 7.255, 7.004], [1.284, 8.073, 7.007], [-1.261, 4.477, 7.016], [3.807, 4.494, 7.031], [1.28, 4.489, 7.047], [-3.834, 8.04, 7.072], [-0.018, 10.788, 7.078], [-1.275, 8.124, 7.085], [-2.53, 7.172, 7.12], [-1.303, 1.996, 8.035], [-1.213, 5.561, 8.044], [1.247, 1.888, 8.058], [1.332, 5.574, 8.087], [-1.333, 9.226, 8.144], [2.566, 6.298, 8.269], [-0.001, 2.596, 8.322], [0.068, 6.24, 8.338], [2.466, 2.647, 8.342], [-0.173, 10.017, 8.423], [-2.372, 6.276, 8.428], [1.262, 8.669, 9.166], [1.117, 3.108, 10.249], [4.288, 3.986, 10.231], [-0.941, 6.226, 10.415], [-3.395, 7.492, 11.277], [-1.408, 3.548, 11.259], [1.814, 5.495, 11.311], [-1.122, 8.77, 11.396], [-2.581, 5.327, 12.6], [0.55, 7.303, 12.647], [0.285, 1.878, 12.633], [2.635, 3.376, 12.632], [0.138, 10.056, 13.752], [0.105, 4.638, 13.644], [3.005, 5.958, 14.107], [-2.047, 7.734, 14.063], [0.594, 7.124, 15.18], [0.561, 1.742, 15.135], [2.708, 3.256, 15.147], [-2.371, 5.047, 15.144], [-0.708, 3.517, 16.37], [-0.698, 8.941, 16.331], [-3.661, 6.856, 16.313], [1.447, 5.029, 16.407], [4.085, 4.428, 17.455], [-1.012, 6.254, 17.399], [1.947, 7.524, 17.872], [1.885, 2.125, 17.751]]}, "structure_relaxed_in_r2scan": {"lattice_angstrom": [[5.11, 3.613, 0.0], [-5.11, 7.227, 0.0], [-1.843, 4.308, 31.831]], "species": ["Ga", "Ga", "Ga", "Ga", "Ga", "Ga", "Ga", "Ga", "Sc", "Sc", "Sc", "N", "Sc", "Sc", "N", "N", "N", "N", "N", "B", "B", "B", "B", "B", "N", "B", "N", "B", "N", "N", "N", "B", "B", "B", "B", "N", "B", "N", "N", "B", "N", "N", "B", "B", "N", "B", "N", "B", "N", "N", "B", "B", "N", "N", "B", "N", "N", "B", "B", "B", "N", "N", "N", "N", "N", "N", "B", "B", "B", "B", "B", "B", "N", "N", "N", "N", "N", "N", "B", "B", "B", "B", "B", "B", "N", "N", "N", "N", "N", "N", "B", "B", "B", "B", "B", "B", "N", "N", "N", "N", "N", "N", "B", "B", "B", "B", "B", "B", "N", "N", "N", "N", "N", "N", "B", "B", "B", "B", "B", "B", "N", "N", "N", "N", "N", "N", "B", "B", "B", "B", "B", "B", "B", "B", "B", "B", "N", "N", "N", "N", "N", "B", "N", "B", "B", "N", "B", "B", "B", "N", "N", "N", "B", "N", "N", "B", "B", "B", "B", "B", "N", "N", "N", "N", "N", "B", "N", "B", "B", "B", "B", "B", "B", "N", "N", "N", "N", "N", "N", "Sc", "Sc", "Sc", "Sc", "Ga", "Ga", "Ga", "Ga", "Ga", "Ga", "Ga", "Ga", "Sc", "Sc", "Sc", "Sc", "Ga", "Ga", "Ga", "Ga", "Ga", "Ga", "Ga", "Ga", "Sc", "Sc", "Sc", "Sc"], "cartesian_positions_angstrom": [[-1.821, 2.93, -12.926], [-4.077, 6.692, -12.859], [0.967, 4.829, -12.82], [-1.848, 8.199, -12.724], [2.473, 3.082, -11.598], [-0.456, 1.192, -11.641], [-3.101, 4.648, -11.589], [-0.23, 6.616, -11.474], [-0.68, 3.974, -10.439], [-0.214, 9.153, -10.158], [2.411, 5.359, -10.025], [-4.266, 7.118, -9.417], [-2.345, 6.373, -9.152], [1.314, 1.861, -9.393], [-1.178, 8.177, -8.448], [1.337, 4.497, -8.283], [1.324, 8.128, -8.342], [-1.237, 4.548, -8.32], [3.83, 4.526, -8.255], [0.034, 3.669, -8.246], [0.056, 7.459, -8.116], [0.122, 0.221, -8.136], [-2.49, 3.676, -8.349], [2.606, 3.782, -8.048], [2.525, 2.623, -7.125], [-1.269, 9.019, -7.115], [0.016, 6.348, -7.062], [1.301, 5.467, -7.041], [2.566, 6.348, -7.033], [0.021, 9.967, -7.017], [-2.546, 6.28, -6.996], [-1.292, 1.853, -7.021], [1.153, 1.738, -7.006], [-1.276, 5.436, -7.023], [-3.804, 5.452, -7.014], [-0.022, 2.735, -6.988], [-2.556, 7.219, -5.791], [-1.273, 8.13, -5.786], [1.281, 4.528, -5.752], [0.008, 7.246, -5.732], [3.82, 4.513, -5.736], [1.278, 8.132, -5.738], [-0.002, 10.83, -5.726], [2.543, 3.633, -5.718], [-1.267, 4.523, -5.736], [-0.006, 3.629, -5.73], [-3.846, 8.124, -5.73], [-2.551, 3.629, -5.749], [2.553, 2.705, -4.484], [-0.005, 6.324, -4.47], [-1.277, 9.025, -4.488], [1.278, 5.429, -4.47], [-2.558, 6.328, -4.468], [2.556, 6.325, -4.468], [1.275, 1.801, -4.469], [0.001, 2.71, -4.464], [-0.008, 9.931, -4.462], [-1.286, 5.426, -4.471], [-3.831, 5.421, -4.469], [-1.28, 1.808, -4.465], [1.278, 8.13, -3.194], [1.278, 0.903, -3.194], [3.832, 4.517, -3.194], [-1.278, 4.517, -3.194], [-1.278, 8.13, -3.194], [1.278, 4.517, -3.194], [-2.555, 7.227, -3.194], [2.555, 3.613, -3.194], [0.0, 3.613, -3.194], [0.0, 7.227, -3.194], [-5.11, 7.227, -3.194], [-2.555, 3.613, -3.194], [-2.555, 6.323, -1.916], [2.555, 2.71, -1.916], [0.0, 2.71, -1.916], [0.0, 6.323, -1.916], [0.0, 9.936, -1.916], [2.555, 6.323, -1.916], [-1.278, 9.033, -1.916], [-1.278, 1.807, -1.916], [1.278, 5.42, -1.916], [-3.832, 5.42, -1.916], [1.278, 1.807, -1.916], [-1.278, 5.42, -1.916], [-1.278, 8.13, -0.639], [3.832, 4.517, -0.639], [1.278, 4.517, -0.639], [1.278, 8.13, -0.639], [1.278, 0.903, -0.639], [-1.278, 4.517, -0.639], [-5.11, 7.227, -0.639], [0.0, 3.613, -0.639], [-2.555, 3.613, -0.639], [-2.555, 7.227, -0.639], [2.555, 3.613, -0.639], [0.0, 7.227, -0.639], [0.0, 9.936, 0.639], [0.0, 2.71, 0.639], [2.555, 6.323, 0.639], [-2.555, 6.323, 0.639], [2.555, 2.71, 0.639], [0.0, 6.323, 0.639], [1.278, 1.807, 0.639], [1.278, 5.42, 0.639], [-1.278, 5.42, 0.639], [-1.278, 9.033, 0.639], [-1.278, 1.807, 0.639], [-3.832, 5.42, 0.639], [1.278, 0.903, 1.916], [1.278, 4.517, 1.916], [-1.278, 4.517, 1.916], [-1.278, 8.13, 1.916], [3.832, 4.517, 1.916], [1.278, 8.13, 1.916], [2.555, 3.613, 1.916], [-2.555, 3.613, 1.916], [0.0, 7.227, 1.916], [-5.11, 7.227, 1.916], [0.0, 3.613, 1.916], [-2.555, 7.227, 1.916], [2.555, 2.71, 3.194], [2.555, 6.323, 3.194], [0.0, 6.323, 3.194], [0.0, 9.936, 3.194], [0.0, 2.71, 3.194], [-2.555, 6.323, 3.194], [-1.278, 1.807, 3.194], [-1.278, 5.42, 3.194], [-3.832, 5.42, 3.194], [1.278, 1.807, 3.194], [1.278, 5.42, 3.194], [-1.278, 9.033, 3.194], [-2.562, 3.616, 4.455], [0.002, 3.608, 4.471], [0.005, 7.236, 4.461], [2.553, 3.609, 4.472], [-1.276, 4.512, 4.465], [3.831, 4.511, 4.469], [1.278, 8.138, 4.463], [1.275, 4.513, 4.475], [-3.833, 8.126, 4.481], [-0.001, -0.005, 4.476], [-1.278, 8.132, 4.477], [-2.555, 7.224, 4.484], [-1.289, 1.812, 5.725], [2.555, 6.324, 5.711], [-1.278, 5.429, 5.713], [1.274, 5.436, 5.724], [1.282, 1.793, 5.752], [-0.009, 6.327, 5.733], [0.003, 2.7, 5.759], [2.552, 2.708, 5.756], [-1.271, 9.047, 5.741], [-0.002, 9.942, 5.755], [-2.548, 6.324, 5.774], [-3.833, 5.422, 5.78], [-2.581, 3.651, 6.987], [0.001, 3.604, 7.05], [2.538, 3.628, 7.048], [0.024, 7.276, 7.004], [1.275, 8.098, 6.975], [-1.253, 4.504, 7.011], [3.805, 4.524, 7.022], [1.273, 4.504, 7.066], [-3.825, 8.071, 7.059], [-0.002, 10.818, 7.07], [-1.276, 8.141, 7.054], [-2.537, 7.198, 7.122], [-1.328, 2.006, 8.119], [-1.208, 5.583, 8.031], [1.241, 1.847, 8.178], [1.325, 5.598, 8.133], [-1.319, 9.229, 8.135], [2.534, 6.379, 8.235], [-0.004, 2.614, 8.341], [0.057, 6.29, 8.311], [2.494, 2.668, 8.321], [-0.132, 10.005, 8.353], [-2.346, 6.329, 8.417], [1.301, 8.649, 9.114], [1.44, 2.997, 10.311], [4.513, 4.194, 9.938], [-0.976, 6.408, 10.331], [-3.405, 7.458, 11.322], [-1.249, 3.688, 11.158], [1.791, 5.646, 11.115], [-1.096, 8.973, 11.329], [-2.447, 5.41, 12.64], [0.54, 7.44, 12.574], [0.111, 1.847, 12.603], [3.008, 3.812, 12.589], [0.293, 10.028, 13.95], [0.281, 4.626, 13.724], [2.864, 6.401, 14.039], [-2.229, 8.187, 13.921], [0.234, 7.229, 15.161], [0.415, 1.979, 15.143], [2.749, 3.617, 15.154], [-2.163, 5.558, 15.185], [-0.856, 3.765, 16.427], [-0.893, 9.155, 16.455], [-3.586, 7.278, 16.413], [1.505, 5.425, 16.466], [4.073, 4.685, 17.587], [-1.0, 6.469, 17.74], [1.669, 8.117, 17.614], [1.631, 2.711, 17.748]]}}], "notes_on_the_results": {"notes": ["in cell 1 one or more of the contact's atoms have at least four N neighbours, as in their nitride, which the mixed layer's thickness can miss; the barrier is that of this reacted interface", "the search could add or remove atoms at the chemical potentials given, as if from a reservoir, and the interface energy includes what that gained; had the two crystals been their only source, with pure elements left over, the same cells would give 3.58 J/m², or less if those elements reacted in turn"]}, "run_times": ["structure search with the learned potential PET-MAD, 2 runs (207 to 237 atoms): 1,294 to 1,612 s each on 16 vCPUs (AMD EPYC).", "r²SCAN relaxation in our DFT code (207 atoms): 319 s on 16 vCPUs (AMD EPYC).", "r²SCAN single point in our DFT code (207 atoms): 696 s on 16 vCPUs (AMD EPYC)."]}